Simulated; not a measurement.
{"material": "amorphous Ti₃₉Al₃₇Hf₂₄ oxide", "nominal_atomic_percent": {"Al": 13.14, "Hf": 8.53, "O": 64.48, "Ti": 13.85}, "how_its_cells_were_made": "The learned potential PET-MAD-S 1.6 cooled 6 melts of about 101 atoms (starting temperature 3800 to 4400 K) at 84 to 98 K/ps, with its pressure corrected to DFT's, to 45% of their starting temperature, and then to 300 K in a few ps. VASP, in r²SCAN+rVV10 without spin, then relaxed each glass's atoms and volume at 0 K. Springs kept the hot anions from pairing. So fast a quench leaves more disorder than a real glass has, and the composition may really crystallise or unmix.", "cells": 6, "density": {"method": "The volume that VASP's r²SCAN+rVV10 gave after the learned potential's quench.", "known_error": "It was 4% from the measured density (root mean square) in 45 oxide glasses and dense films.", "g_per_cm3": 5.16}, "thermal_conductivity": {"method": "Calculated by the harmonic theory of Allen and Feldman, in r²SCAN+rVV10 without spin, by our plane-wave PAW DFT code. That relaxed each cell's atoms again at its volume, to 0.003 eV/Å, and found its force constants by perturbation theory, at 500 eV and Γ. They were interpolated to 4×4×4 wavevectors, with the long-ranged forces of the Born charges. A mode's diffusivity sums its couplings to the others by the heat flux, and we gave that sum's delta function a Gaussian's standard deviation of 1.3 to 1.4 meV, which is four spacings of the lower half of the modes. The modes have Bose–Einstein statistics, and the structure is frozen at every temperature. Anharmonicity, the long free paths of sound waves, any electrons' heat and a film's interfaces are left out.", "known_error": "It usually reads low, and it failed its check on films. For about 55 bulk oxide glasses at room temperature, it gave a median 0.8 of the measured value, and 0.65 to 1.1 for eight in ten. About a quarter of those were measured as diffusivities, which we multiplied by our own heat capacities. For 19 oxide and nitride films the median was 0.8 too, but that range was 0.5 to 1.6, and it predicted the changes between one laboratory's films no better than assuming none. In–Zn and In–Ga–Zn oxides read 0.45 to 0.75, and no oxide of Hf or Zr could be checked. Other temperatures are nearly unchecked, and the cold values can be much lower still, as Si₃N₄'s was at 100 K.", "numerical_tests": "In tests on three to fourteen oxide cells each, other k-points, a higher cutoff or HSE06 moved the value at 300 K by under 2%. Twice the atoms moved Al₂O₃'s by 2%, and SiO₂'s by −1 ± 8%. VASP's force constants, with our own sum, agreed within 3% in two cells.", "at_300_k_w_per_m_k": 1.01, "its_standard_error_over_the_cells": 0.01, "by_cell_at_300_k_w_per_m_k": {"1": 0.982, "2": 1.03, "3": 1.04, "4": 1.01, "5": 0.98, "6": 1.02}, "thermal_diffusivity_at_300_k_mm2_per_s": 0.398, "by_temperature_w_per_m_k": {"100 K": 0.412, "150 K": 0.627, "200 K": 0.794, "250 K": 0.917, "300 K": 1.01, "400 K": 1.13, "500 K": 1.19, "600 K": 1.23}}, "minimum_thermal_conductivity": {"method": "Cahill and Pohl's formula, for comparison, with the speeds of sound from Voigt's averages of VASP's r²SCAN+rVV10 elastic constants. For those a learned potential proposed how the ions follow a strain.", "known_error": "For about 75 oxides and nitrides, the value at 300 K was a median 1.0 times the measured one, and 0.7 to 1.6 for eight in ten. Such cells' Young's moduli average about a fifth under the measured ones, so the speeds are probably a tenth low.", "longitudinal_and_transverse_speeds_km_per_s": [6.14, 3.24], "at_300_k_w_per_m_k": 1.2, "at_high_temperature_w_per_m_k": 1.4}, "thermodynamics": {"method": "Our harmonic sums over the same r²SCAN+rVV10 modes of our DFT code, at constant volume.", "known_error": "They weren't checked against measurements. They leave out anharmonicity, expansion, the glass transition and the configurational entropy.", "heat_capacity_j_per_g_k": {"100 K": 0.171, "150 K": 0.278, "200 K": 0.368, "250 K": 0.438, "300 K": 0.491, "400 K": 0.562, "500 K": 0.603, "600 K": 0.629}, "vibrational_entropy_at_300_k_j_per_k_and_mole_of_atoms": 16.5, "zero_point_energy_mev_per_atom": 78.7}, "vibrations": {"method": "Our sums over the same harmonic r²SCAN+rVV10 modes and Allen–Feldman diffusivities of our DFT code, with the cells pooled. A participation ratio is 1 where all atoms share a mode's energy equally.", "known_error": "They weren't checked against measurements. In four cells of various glasses, VASP's wavenumbers agreed within about 5 cm⁻¹ (root mean square). So small a cell describes the lowest band poorly, and overstates a localised mode's participation ratio.", "columns": ["per cent of the modes", "their mean diffusivity in mm²/s", "per cent of the conductivity at 300 K", "their mean participation ratio at Γ", "per cent of the infrared intensity at Γ, by the Born charges of every cell"], "by_wavenumber_per_cm": {"0 to 100": [5.6, 0.649, 12.8, 0.15, 0.6], "100 to 200": [13.9, 0.424, 20.1, 0.34, 3.8], "200 to 300": [15.8, 0.433, 21.6, 0.45, 9.9], "300 to 400": [14.8, 0.399, 16.8, 0.45, 17.0], "400 to 500": [13.7, 0.337, 11.4, 0.4, 18.2], "500 to 600": [12.5, 0.315, 8.2, 0.37, 21.4], "600 to 700": [9.2, 0.284, 4.4, 0.32, 13.7], "700 to 800": [7.0, 0.296, 2.8, 0.27, 8.1], "800 to 900": [5.5, 0.246, 1.4, 0.18, 5.1], "900 to 1000": [1.8, 0.185, 0.3, 0.07, 2.0], "1000 to 1100": [0.1, 0.033, 0.0, 0.02, 0.2]}}, "dielectric_response": {"method": "Perturbation theory in r²SCAN+rVV10 by our DFT code, on a shifted 2×2×2 mesh, with the ions' part from the harmonic modes at Γ. One soft mode can dominate that part in a cell, so these are medians over every cell.", "known_error": "These weren't themselves checked against measurements. In 356 oxide cells both constants were a median 2% above those of a method in VASP, whose static constant erred by about 25% against measured oxides. That one was 1.6 to 1.8 times too high for five of nine films with much La or Zr, and only 0.4 to 0.6 of the four highest measured constants, those of Nb₂O₅, SrTa₂O₆, LaLuO₃ and a bismuth borate.", "electronic_dielectric_constant": 4.22, "static_dielectric_constant": 17.6, "mean_born_charges_e": {"Al": 3.12, "Hf": 4.95, "O": -2.3, "Ti": 4.64}}, "run_times": ["r²SCAN+rVV10 relaxation, perturbation theory with a field and Allen–Feldman sums in our DFT code, 6 runs (96 to 104 atoms): 442 to 664 s each on 16 vCPUs (AMD EPYC)."]}